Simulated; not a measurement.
{"formula": "Hf2Ru5GaSi2", "space_group": "P4/mbm", "property": "plasma frequency and Fermi velocity", "method": {"name": "r²SCAN", "program": "The DFT code and BoltzTraP2 26.3.1", "known_error": "In our tests on 28 metals, its plasma frequencies missed the measured ones by 13% in the median and were mostly too high, most of all in the magnets Fe and FeSn, at 1.7 and 2.6 times the measured."}, "notes": ["BoltzTraP2 interpolated the bands from 495 irreducible k-points. The sums over the Fermi surface are at 300 K, without spin–orbit coupling. The plasma frequency is Drude's, unscreened. All electrons are taken to have one mean free path λ, which isn't calculated. Correlations that make electrons heavier are left out."], "values": {"plasma_frequency_eV": 2.63, "rms_fermi_velocity_1e5_m_per_s": 3.74, "resistivity_times_mean_free_path_1e-16_ohm_m2": 29.3, "lowest_plasma_frequency_eV": 1.8, "highest_plasma_frequency_eV": 3.79, "resistivity_times_mean_free_path_along_best_axis_1e-16_ohm_m2": 17.1, "resistivity_times_mean_free_path_along_worst_axis_1e-16_ohm_m2": 45.6}, "structure": {"cell": {"a": 9.656, "c": 3.177}, "sites": [["Hf", "4g", 0.1735, 0.6735, 0], ["Ru", "2c", 0, 0.5, 0.5], ["Ru", "8j", 0.0675, 0.2064, 0.5], ["Ga", "2a", 0, 0, 0], ["Si", "4g", 0.3718, 0.8718, 0]], "relaxed_in": "r²SCAN", "starting_structure": "a calculated one from the Alexandria database"}, "ground_state": {"method": "r²SCAN", "program": "dft", "energy_above_hull_meV_per_atom": 0, "magnetic_order": "none"}, "notes_on_the_results": {"notes": ["The plasma frequency is 1.80 eV in the ab plane and 3.79 along c, with a root mean square of 2.63. On their own k-mesh, these sums have 0.28 states per eV and atom at the Fermi level.", "The resistivity times λ is 45.6 × 10⁻¹⁶ Ω m² in the ab plane and 17.1 along c, with a harmonic mean of 29.3."]}, "run_times": {"this_property": ["r²SCAN single point with band energies, 7 runs (20 atoms, 144 k-points): from 8 s (bands at 42 k-points) to 58 s (bands at 495 k-points) on 16 vCPUs (AMD EPYC), summing to 3.4 min.", "BoltzTraP2, band interpolation and Boltzmann transport, 4 runs (20 atoms, 10 bands): from 2 s (42 irreducible k-points) to 4 s (495 irreducible k-points) on 4 vCPUs (Intel Xeon), summing to 12 s.", "Together these used 55 vCPU-minutes."]}}